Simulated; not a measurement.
{"step": "CHCC* → CH* + C2*", "face": "Ru(10-15)", "about": "Part of a network of reactions for the thermal atomic layer deposition of Ru on itself. The slab was cut from the crystal at rev-vdW-DF2's lattice (a = 2.711, c = 4.276 Å), and is 7.2 Å thick, with its lowest 50% of atoms held. It has narrow (0001) terraces, between steps of both close-packed sorts. In rev-vdW-DF2's tests of this slab with Cl, CO and an adatom, a finer k-mesh than the energies' moved an energy of adsorption by up to 0.01 eV (0.6%), a wider cell (where the site was the same) by 0.01 eV (0.6%), and more held layers by 0.13 eV (7.0%), where the percentages are of those energies' mean size.", "method": "Plane-wave PAW DFT in our DFT code. rev-vdW-DF2 made the structures and vibrations, from starts that learned potentials proposed, and r²SCAN+rVV10, optB88-vdW and RPBE are single points on those structures. optB88-vdW is close kin to rev-vdW-DF2, so their agreement shows little, and RPBE has no dispersion, so it binds large fragments too weakly. A star marks what is adsorbed. Each fragment is alone in its cell on a clean face, where a film that grows is crowded and rough. Energies are electronic, with no zero-point energy unless they say so. The slab is Ru80, with its lowest 40 atoms held, in a cell of 1.35 nm² by 22.5 Å, with a dipole correction. Its k-mesh is 2×2 shifted for structures and 3×3 for energies, which are extrapolated from a Gaussian smearing of 0.2 eV. Each energy had a search for lower electronic states. rev-vdW-DF2's also tested for a magnet, and the other methods have spin only where it found one. Wavenumbers are with the slab held still, so by the reduced mass the stretch of a bond to one of its atoms is too low, by up to about half where that atom is much the lighter. Reactants and products are each at their lowest found, and apart, from runs that aren't among those timed here. Atoms count as bonded within 1.22 times the sum of their covalent radii plus 0.1 Å, and hollows of different stacking aren't told apart.", "search": "The learned potential PET-MAD began 18 scans and 40 guesses with the bonds half made, and refined the lowest, which it also tried at 24 other places. Another learned potential climbed from 32 copies of the lowest tops. DFT tried 4 of the lowest paths, and a lower one may exist. Moves between sites and conformers are taken to be faster than the step. One calculator jumped between all these structures, which is the likely cause of any warning on its trajectory's energy.", "known_errors": ["Against 15 barriers of small molecules on Ru, Rh, Ir and NiAl, derived from measurements (three are those of functionals that match molecular beams, one of them RPBE), the mean absolute error was 0.41 eV (46% of the mean size) in rev-vdW-DF2, 0.50 (55%) in r²SCAN+rVV10, 0.35 (39%) in optB88-vdW and 0.16 (18%) in RPBE. On average rev-vdW-DF2 put the 7 from the gas 0.56 eV (77%) too low, the 5 splittings on the surface 0.29 eV (31%) too low and the 3 recombinations 0.28 eV (22%) too high. In rev-vdW-DF2, 29 differences between them of over 0.2 eV (0.87 on average) were 58% off, and 86% had the right sign. So rev-vdW-DF2 missed our pass mark (0.2 eV and 25%, with differences under 50% off and 85% right in sign). RPBE met it. Trends between faces are barely tested. No measured case had a halogen, a precursor or a large ligand, or was on Mo or a silicide.", "A random 162 steps were searched again on PET-MAD alone, about three times as hard and from another seed. In rev-vdW-DF2 its top was over 0.1 eV lower (about 14% of a typical barrier) in 24, and that much higher in 11. Only 10 of the lower ones were converged saddles that lead to the products, and those were at most 0.5 eV lower.", "As a test of the program alone, VASP made r²SCAN+rVV10 single points on the same structures for 1099 steps of smaller fragments without spin. Its barriers differed from our DFT code's by a mean 0.004 eV (0.6% of their mean size), and by at most 0.03."], "outcome": "The top is a saddle that was converged on DFT's forces, with a negative curvature along its mode. DFT relaxations from its two sides gave the structures before and after it. Those could stop at 0.05 eV/Å, so either may be a shelf and no true minimum.", "top_above_the_reactants_eV": {"rev-vdW-DF2": 1.07, "r²SCAN+rVV10": 1.1, "optB88-vdW": 1.13, "RPBE": 1.18, "range": "0.11 eV, 10% of their mean size (0.06 eV without RPBE)"}, "reaction_energy_eV": {"rev-vdW-DF2": -0.59, "r²SCAN+rVV10": -0.72, "optB88-vdW": -0.48, "RPBE": -0.44, "range": "0.28 eV, 50% of their mean size (0.24 eV without RPBE)", "signs": "agree"}, "rates": {"about": "By transition-state theory, at kT/h over the highest in free energy of the top and the two sides, with no tunnelling, diffusion or count of equivalent paths. Where two fragments meet, a constant is per site, and is to be multiplied by both coverages. The adsorbate's atoms vibrate harmonically on a rigid slab, with imaginary modes and those under 50 cm⁻¹ raised to that, which understates the entropy of what is loosely bound.", "°C": [200, 300, 400], "forward": {"rev-vdW-DF2_zero_point_change_to_the_top_eV": -0.06, "rev-vdW-DF2_prefactor_over_the_top_at_300_°C_per_s": "5.7e+12", "log10_rate_constant_per_s": {"rev-vdW-DF2": [2.0, 3.9, 5.2], "r²SCAN+rVV10": [1.6, 3.6, 5.0], "optB88-vdW": [1.3, 3.3, 4.8], "RPBE": [0.7, 2.9, 4.4], "range": [1.3, 1.0, 0.8], "range_without_RPBE": [0.7, 0.6, 0.4]}}, "backward": {"rev-vdW-DF2_zero_point_change_to_the_top_eV": 0.0, "rev-vdW-DF2_prefactor_over_the_top_at_300_°C_per_s": "6.5e+12", "log10_rate_constant_per_s": {"rev-vdW-DF2": [-4.9, -1.8, 0.4], "r²SCAN+rVV10": [-6.6, -3.2, -0.8], "optB88-vdW": [-4.4, -1.4, 0.8], "RPBE": [-4.6, -1.5, 0.6], "range": [2.2, 1.8, 1.6], "range_without_RPBE": [2.2, 1.8, 1.6]}}}, "in_rev-vdW-DF2": {"apart": {"CHCC*": "C to 3 Ru; C to 2 Ru (×2)", "CH*": "C to 4 Ru", "C2*": "C to 3 Ru; C to 4 Ru"}, "along_the_path": {"before": {"eV_against_the_top_on_the_structures_mesh": -0.85, "parting_C2–C3_Å": 1.38, "bonded": "C to 4 Ru; C to 2 Ru (×2)"}, "top": {"eV_against_the_top_on_the_structures_mesh": 0.0, "parting_C2–C3_Å": 2.01, "bonded": "C to 2 Ru; C to 3 Ru (×2)"}, "after": {"eV_against_the_top_on_the_structures_mesh": -1.06, "parting_C2–C3_Å": 2.84, "bonded": "C to 2 Ru; C to 3 Ru (×2)"}}, "at_the_top": {"bonds_to_the_slab_Å": {"C1–Ru(s)": [1.99, 2.04], "C2–Ru(s)": [2.0, 2.07, 2.19], "C3–Ru(s)": [1.93, 2.12, 2.18]}, "own_bonds_Å": {"C1–C2": 1.38, "C3–H4": 1.1}, "bader_charge_e": -1.2, "bader_charges_e": {"C1": -0.38, "C2": -0.46, "C3": -0.46, "H4": 0.09}, "work_function_eV": {"clean": 4.87, "with_it": 4.89}, "d_band_centre_of_the_bonded_atoms_when_clean_eV": -1.46, "largest_move_of_a_slab_atom_Å": 0.24, "wavenumbers_cm-1": "70i 207 291 353 379 413 576 623 727 893 1243 3033", "structure_Å": "C1 0.00 0.00 0.55; C2 -1.28 -0.24 0.10; C3 -2.35 1.43 0.42; H4 -1.95 1.56 1.43; Ru(s) 1.50 -1.12 -0.11; Ru(s) 1.19 1.53 -0.08; Ru(s) -0.80 -1.45 -1.50; Ru(s) -1.13 1.36 -1.38; Ru(s) -3.19 -0.27 -0.52; Ru(s) -3.52 2.47 -0.71"}}, "run_times": ["a search for a fragment's poses with the learned potential PET-MAD (84 atoms): 439 s on 16 vCPUs (AMD EPYC).", "a search for a step's saddles with the learned potential PET-MAD (84 atoms): 892 s on 16 vCPUs (Intel Xeon).", "rev-vdW-DF2 search for a saddle and its ends in our DFT code, with the learned potential PET-MAD choosing the steps, 2 runs (84 atoms): 513 to 982 s each on 16 vCPUs (AMD EPYC).", "rev-vdW-DF2 relaxation of a slab in our DFT code (80 atoms): 45 s on 16 vCPUs (AMD EPYC).", "rev-vdW-DF2 single point on a slab in our DFT code, with a search for lower electronic states, 3 runs (80 to 84 atoms): 29 to 407 s each on 16 vCPUs (AMD EPYC).", "r²SCAN+rVV10 single point on a slab in our DFT code, with a search for lower electronic states, 2 runs (80 to 84 atoms): 156 to 272 s each on 16 vCPUs (AMD EPYC, Intel Xeon).", "optB88-vdW single point on a slab in our DFT code, with a search for lower electronic states, 2 runs (80 to 84 atoms): 54 to 117 s each on 16 vCPUs (AMD EPYC, Intel Xeon).", "RPBE single point on a slab in our DFT code, with a search for lower electronic states, 2 runs (80 to 84 atoms): 37 to 106 s each on 16 vCPUs (AMD EPYC).", "searches for saddles and their ends with a learned potential, and not DFT (84 atoms): 24 s on one shared H100.", "rev-vdW-DF2 force constants of an adsorbate by finite differences in our DFT code (84 atoms): 2,009 s on 16 vCPUs (Intel Xeon)."]}